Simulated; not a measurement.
{"formula": "YBi2O4Br", "space_group": "P4/mmm", "property": "large polarons", "method": {"name": "r²SCAN, by Fröhlich's model and Feynman's solution of it, from the band masses, the Born charges and the vibrations at Γ", "program": "dft", "known_error": "In our tests on six simple semiconductors and halides, the electrons' coupling lay within 20% of the value that follows from measurements in five (listed by Devreese, arXiv:cond-mat/0004497) and was half of it in CuCl (whose measured phonon we took from memory), and holes, edges of d or f bands and compounds of Pb, Bi or Po weren't tested."}, "notes": ["Spin–orbit coupling is left out. Where an edge is made of the levels of Bi or Br, other than s levels, it can change that carrier's mass severalfold, and the other values change with the mass.", "Masses are in electron masses, at the polar phonons' energy from each band edge, and α is the Fröhlich coupling. The model leaves out short-range forces, which can trap a carrier whatever its α.", "The remaining notes are on the crystal's structure and ground state.", "The gap in r²SCAN is typically 20 to 30% too narrow, by our tests.", "With spin–orbit coupling a gap in r²SCAN is usually too narrow, so it needn't be nearer the real one than the gap without."], "values": {"electron_frohlich_coupling": 1.4, "electron_polaron_binding_meV": 63, "electron_polaron_mass_m_e": 0.35, "hole_frohlich_coupling": 2.7, "hole_polaron_binding_meV": 125, "hole_polaron_mass_m_e": 1.8, "mean_longitudinal_polar_phonon_meV": 44}, "structure": {"cell": {"a": 3.879, "c": 9.26}, "sites": [["Y", "1a", 0, 0, 0], ["Bi", "2h", 0.5, 0.5, 0.2679], ["O", "4i", 0, 0.5, 0.1488], ["Br", "1b", 0, 0, 0.5]], "relaxed_in": "r²SCAN", "starting_structure": "a measured one from the Crystallography Open Database"}, "ground_state": {"method": "r²SCAN", "program": "dft", "energy_above_hull_meV_per_atom": 0, "magnetic_order": "none"}, "notes_on_the_results": {"notes": ["ε∞ is 5.35 and ε₀ is 23.7, and 1/ε∞ − 1/ε₀, as a mean over directions, is 0.144. The longitudinal polar modes that screen most lie between 12 and 67 meV. One mean stands for them only roughly.", "Electrons, at Γ: the conductivity mass is 0.27, and α uses ⟨√m⟩² = 0.27. Summed over the polar modes, α is 1.40, and with a mean phonon of 44 meV the length √(ħ/2mω) is 17.8 Å. The polaron is bound by 62.7 meV, and its mass is 0.35.", "Holes, at R: the conductivity mass is 0.95, and α uses ⟨√m⟩² = 1.0. Summed over the polar modes, α is 2.70, and with a mean phonon of 45 meV the length √(ħ/2mω) is 9.1 Å. The polaron is bound by 125 meV, and its mass is 1.8. With the band's anisotropy, the coupling adds to the polaron's mass, to first order, as α = 3.12 would in a round band. By direction and band, the masses run from about 0.52 to 2.9 or more, so one mass stands for them only roughly.", "Each band within 0.12 eV of an edge is calculated out to 0.4 Å⁻¹ from it, and interpolated smoothly between the calculated directions. The conductivity mass is from the carriers' mean squared speed in those bands, by Boltzmann's weights. Their kT is set to two fifths of the phonons' energy, so that a parabolic band's current would be carried at that energy.", "For the coupling and the range of masses, a band is taken as a parabola in each direction, which understates α and the polaron's mass where it flattens further out. Where it doesn't reach the phonons' energy, the parabola is fitted where it comes nearest to that, and is rough. In the coupling, a split-off band counts by its Boltzmann factor at 300 K, or is left out if it's over 0.04 eV away and flat in some direction. A polaron's mass is the conductivity mass times the factor that Feynman's whole solution gives for the ellipsoid that best fits its band."]}, "run_times": {"this_property": ["r²SCAN DFPT Γ-point phonons, permittivity and Born charges with their ground state (8 atoms, 100 k-points, further k-points of its own for the field's response): 19 s on 16 vCPUs (AMD EPYC).", "r²SCAN single point with band energies, 3 runs (8 atoms, 72 k-points): from 4 s (bands at 7 k-points) to 7 s (bands at 56 k-points) on 4 vCPUs (AMD EPYC), summing to 18 s.", "r²SCAN single point with band energies (8 atoms, 72 k-points, bands at 169 k-points): 16 s on 4 vCPUs (Intel Xeon).", "Together these used 7.3 vCPU-minutes."]}}